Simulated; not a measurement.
{"formula": "Ta2NbS6", "space_group": "C2/m", "property": "orbital make-up of the electronic states", "method": {"name": "r²SCAN+rVV10, with Löwdin's projections of the states", "program": "our DFT code", "known_error": "In our tests on 61 crystals, our DFT code and VASP agreed within 0.05 eV on a centre and 1 point on a share nine times in ten, but another choice of orbitals often changes a share by 10 to 60% of itself, and typically moves a centre by 0.1 eV, or by 0.3 for an early metal's d and 0.7 for a metal's p."}, "notes": ["Our DFT code projects the states on free atoms' orbitals, made orthogonal by Löwdin's method, and our own script averages over energy, so counts and shares are approximate.", "A shell's centre is the mean energy of the middle 80% of its filled states, over all its element's atoms, and its marks are the means around their 10% and 90% points. Its count includes its share of the bonds, so a formally empty shell has one too.", "Energies are from the Fermi level, and states are counted down to −17 eV. A shell may have gaps between its marks, so its centre is a mean and needn't be a level. Weight in a distant band can pull a mark far out, and the centre too.", "Densities of states are of both spins, and are converged to about 5%, except beside narrow peaks and in dips. Those at the Fermi level are averaged over about 0.1 eV, so beside a steep edge they take in its tail.", "The rest of the states lies in shells that aren't named, such as most elements' outer s, or in no orbital, as between the atoms. Most metals' empty p shells aren't projected on, so their neighbours' counts and shares take in part of that weight.", "These states are calculated without spin–orbit coupling, which would split Ta 5d."], "values": {"filled_shells": {"Ta 5d": {"electrons_per_atom": 3.7, "centre_eV": null, "lower_mark_eV": null, "upper_mark_eV": -0.9}, "Nb 4d": {"electrons_per_atom": 4.1, "centre_eV": null, "lower_mark_eV": null, "upper_mark_eV": -0.3}, "S 3p": {"electrons_per_atom": 4.4, "centre_eV": -3.74, "lower_mark_eV": -5.7, "upper_mark_eV": -1.7}}, "states_at_the_fermi_level_per_eV_per_atom": 0.39, "mean_states_per_eV_per_atom_in_ranges_from_the_fermi_level": {"−1.5 to 0 eV": 0.29, "−0.3 to 0 eV": 0.4, "0 to 0.3 eV": 0.41, "0 to 1.5 eV": 0.42}, "shares_at_the_fermi_level_percent": {"Ta 5d": 38, "Nb 4d": 30, "S 3p": 27, "the rest": 5}, "states_at_the_fermi_level_per_eV_per_atom_of_its_element": {"Ta 5d": 0.66, "Nb 4d": 1.06, "S 3p": 0.16}}, "structure": {"cell": {"a": 15.726, "b": 3.374, "c": 7.167, "beta": 108.56}, "sites": [["Ta", "4i", 0.344, 0, 0.6858], ["Nb", "2a", 0, 0, 0], ["S", "4i", 0.1675, 0, 0.0775], ["S", "4i", 0.1719, 0, 0.5752], ["S", "4i", 0.5023, 0, 0.7453]], "relaxed_in": "r²SCAN+rVV10", "starting_structure": "a calculated one from the Alexandria database"}, "ground_state": {"method": "r²SCAN+rVV10", "program": "our DFT code", "energy_above_hull_meV_per_atom": 20, "magnetic_order": "none"}, "notes_on_the_results": {"notes": ["Part of Ta 5d lies far down, among the s bands, which pull its lower mark down to −10.6 eV, and can pull its centre too, which comes out at −4.27 eV, so neither is given as a value.", "Part of Nb 4d lies far down, among the s bands, which pull its lower mark down to −9.4 eV, and can pull its centre too, which comes out at −3.46 eV, so neither is given as a value.", "Within 1.5 eV of the Fermi level the density of states, per eV and atom and averaged over about 0.1 eV, is highest (0.61) at +1.15 eV. Within 1.5 eV of the Fermi level it is lowest (0.13) at −1.10 eV."]}, "run_times": {"this_property": ["Our DFT code, r²SCAN+rVV10 single point with density of states (9 atoms, 726 k-points, 4,000-point k-mesh for the density of states): 49 s on 16 vCPUs (AMD EPYC)."]}}